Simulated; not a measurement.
{"formula": "Mg3In4", "space_group": "I4/mmm", "property": "orbital make-up of the electronic states", "method": {"name": "r²SCAN, with Löwdin's projections of the states", "program": "our DFT code", "known_error": "In our tests on 61 crystals, our DFT code and VASP agreed within 0.05 eV on a centre and 1 point on a share nine times in ten, but another choice of orbitals often changes a share by 10 to 60% of itself, and typically moves a centre by 0.1 eV, or by 0.3 for an early metal's d and 0.7 for a metal's p."}, "notes": ["Our DFT code projects the states on free atoms' orbitals, made orthogonal by Löwdin's method, and our own script averages over energy, so counts and shares are approximate.", "A shell's centre is the mean energy of the middle 80% of its filled states, over all its element's atoms, and its marks are the means around their 10% and 90% points. Its count includes its share of the bonds, so a formally empty shell has one too.", "Energies are from the Fermi level, and states are counted down to −17 eV. A shell may have gaps between its marks, so its centre is a mean and needn't be a level. Weight in a distant band can pull a mark far out, and the centre too.", "Densities of states are of both spins, and are converged to about 5%, except beside narrow peaks and in dips. Those at the Fermi level are averaged over about 0.1 eV, so beside a steep edge they take in its tail.", "The rest of the states lies in shells that aren't named, such as most elements' outer s, or in no orbital, as between the atoms. Most metals' empty p shells aren't projected on, so their neighbours' counts and shares take in part of that weight.", "These states are calculated without spin–orbit coupling, which would split In 5p."], "structure": {"cell": {"a": 3.982, "c": 21.156}, "sites": [["Mg", "2a", 0, 0, 0], ["Mg", "4e", 0, 0, 0.2868], ["In", "4e", 0, 0, 0.1445], ["In", "4e", 0, 0, 0.4287]], "relaxed_in": "r²SCAN", "starting_structure": "a calculated one from the Alexandria database"}, "values": {"filled_shells": {"In 5s": {"electrons_per_atom": 1.4, "centre_eV": -5.17, "lower_mark_eV": -8.4, "upper_mark_eV": -1.1}, "In 5p": {"electrons_per_atom": 2.4, "centre_eV": -3.13, "lower_mark_eV": -7.1, "upper_mark_eV": -0.6}}, "states_at_the_fermi_level_per_eV_per_atom": 0.4, "mean_states_per_eV_per_atom_in_ranges_from_the_fermi_level": {"−1.5 to 0 eV": 0.38, "−0.3 to 0 eV": 0.39, "0 to 0.3 eV": 0.43, "0 to 1.5 eV": 0.45}, "shares_at_the_fermi_level_percent": {"In 5p": 58, "In 5s": 19, "the rest": 23}, "states_at_the_fermi_level_per_eV_per_atom_of_its_element": {"In 5s": 0.13, "In 5p": 0.4}}, "ground_state": {"method": "r²SCAN", "program": "our DFT code", "energy_above_hull_meV_per_atom": 68, "magnetic_order": "none"}, "notes_on_the_results": {"notes": ["Within 1.5 eV of the Fermi level the density of states, per eV and atom and averaged over about 0.1 eV, is highest (0.48) at +0.70 eV. Within 1.5 eV of the Fermi level it is lowest (0.31) at the lower end of that range.", "The remaining notes are on the crystal's structure and ground state.", "The crystal lies 68 meV per atom above another structure of this formula, one built by analogy with a form of Mg₃Ag₂In₂, in space group Cmmm."]}, "run_times": {"this_property": ["Our DFT code, r²SCAN single point with density of states (7 atoms, 9×9×9 k-mesh, 17×17×17 k-mesh for the density of states): 38 s on 16 vCPUs (Intel Xeon)."]}}